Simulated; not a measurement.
{"formula": "BaZn2As2", "space_group": "Pnma", "property": "point defect", "of": {"defect": "As on Zn's site", "site": ["Zn", "4c", 0.048, 0.25, 0.6172]}, "method": {"name": "HSE06 supercell at one k-point, with the atoms held where r²SCAN left them after a search in PBEsol, and corrected for its size", "program": "VASP 6.6.1, with our DFT code for the band gap and the permittivities, our DFT code for the step to the valence-band top, and pydefect 0.10.1 for the correction", "known_error": "This sort of defect wasn't checked systematically, but donors' levels deeper than 0.1 eV were 0.3 eV from measured ones on average, and anion vacancies' 0.5 eV. Any check of this hybrid's levels against measurement, here or in the notes, used r²SCAN's step from the supercell's highest filled level to the valence-band top. None was repeated with the hybrid's own step, which is used here. That step is calculated in our DFT code, and is taken to be the same in VASP."}, "notes": ["Only the nearest neighbours are listed, so longer bonds may be left out."], "caution": "Some of these results are doubtful; see the notes after them.", "values": {"host_band_gap_eV": 0.78, "stable_charges": [1, 0, -1], "transition_levels": [{"charges": "+1/0", "above_valence_band_eV": 0.28, "below_conduction_band_eV": 0.5}, {"charges": "0/-1", "above_valence_band_eV": 0.4, "below_conduction_band_eV": 0.38}]}, "structure": {"cell": {"a": 10.032, "b": 4.246, "c": 10.874}, "sites": [["Ba", "4c", 0.247, 0.25, 0.3262], ["Zn", "4c", 0.048, 0.25, 0.6172], ["Zn", "4c", 0.099, 0.25, 0.0505], ["As", "4c", 0.3504, 0.25, 0.0399], ["As", "4c", 0.4788, 0.25, 0.6595]], "relaxed_in": "r²SCAN", "starting_structure": "a measured one from the Crystallography Open Database"}, "ground_state": {"method": "r²SCAN", "program": "our DFT code", "energy_above_hull_meV_per_atom": 0, "magnetic_order": "none"}, "notes_on_the_results": {"notes": ["Charges from +3 to −1 were calculated, in a supercell of 60 atoms whose images lie 10.0 Å apart. There, at one mean-value k-point, away from Γ, VASP relaxed 19 defect structures with PBEsol, and then, with r²SCAN, the best at each charge that the defect held. A relaxation stops, often at its first step in the second functional, once it is predicted to gain under 4 meV more in the first or 8 meV in the second, and that gain is counted. One that runs out of steps may have up to 50 meV left. The size correction (after Kumagai and Oba) uses a static permittivity of 19 to 24 by axis, from our DFT code's perturbation theory with r²SCAN. That functional gives this crystal a direct gap of only 0.54 eV, so the permittivity is a rough one, from a coarse k-mesh that avoids the points of high symmetry. Of two sites it is on the one that is lowest at a charge of +3, by 0.02 eV in PBEsol. Its other charges were started only there, and on another site its levels may differ.", "VASP then ran HSE06 on four of the defect's structures and on the perfect cell, with the atoms held. Those are the states that were stable in r²SCAN or might become so, and the hybrid hasn't tested any other charge. The valence-band top is the perfect cell's highest level, moved by HSE06's own step from its k-point to the true top, and the gap of 0.8 eV is HSE06's by our DFT code. The step from the perfect cell's highest filled level to the valence-band top is 0.30 eV, by two HSE06 runs in our DFT code on r²SCAN's structures: the perfect supercell at its one k-point, and the crystal's own cell on a k-mesh. Having only one k-point shifts that level, usually downwards through the exact exchange, and counting the step from it cancels that error.", "As the Fermi level rises through the gap, the defect's charge goes from +1 to 0, then −1. (+1/0) lies 0.28 eV above the valence-band top and 0.50 eV below the conduction-band bottom. (0/−1) lies 0.40 eV above the valence-band top and 0.38 eV below the conduction-band bottom.", "Counting from the valence-band top, the study from r²SCAN's energies, in the same gap, has (+1/0) at 0.27 eV; (0/−1) at 0.38 eV.", "At a charge of +1, it has 4 As at 2.59 to 2.67 Å, where Zn had 4 As at 2.50 to 2.62 Å. At a charge of 0, with one unpaired electron and 58% of the atoms' spin on three As, it has 3 As at 2.56 to 2.61 Å, where Zn had 4 As at 2.50 to 2.62 Å (of which 1 As is now 3.54 Å away), and lies 0.8 Å off the site. At a charge of −1, it has 3 As at 2.64 Å, where Zn had 4 As at 2.50 to 2.62 Å (of which 1 As is now 3.46 Å away), and lies 0.6 Å off the site.", "The charge 0 is stable by only 0.06 eV, which is within this method's error, so it may not be stable at all.", "The remaining notes are on the crystal's structure and ground state.", "Learned potentials relaxed some other structures of this formula and put them higher, and DFT didn't calculate them, so one may still be lower.", "At its size, the gap in r²SCAN is typically 20 to 40% too narrow, by our tests, and can be under half the real one."]}, "run_times": {"this_property": ["Our DFT code, r²SCAN single point (20 atoms, 24 k-points): 17 s on 4 vCPUs (Intel Xeon 6975P-C).", "Our DFT code, HSE06 single point (20 atoms, 32 k-points): 1.8 min on 32 vCPUs (AMD EPYC).", "Our DFT code, r²SCAN single point with band energies (20 atoms, 63 k-points, bands at 4 k-points): 18 s on 4 vCPUs (AMD EPYC 9R45).", "Our DFT code, r²SCAN DFPT permittivity and Born charges with their ground state (20 atoms, 20 k-points): 46 s on one H100 GPU.", "Our DFT code, r²SCAN DFPT Γ-point phonons with their ground state (20 atoms, 20 k-points): 24 min on 16 vCPUs (AMD EPYC).", "pydefect, finite-size charge corrections, 26 runs: 2 to 3 s each on 4 vCPUs, summing to 70 s.", "Our DFT code, HSE06 single point of the perfect supercell for the step to the valence-band top (60 atoms, 1 k-point): 16 s on 16 vCPUs (Intel Xeon).", "Our DFT code, HSE06 single point with band edges for the step to the valence-band top (20 atoms, 54 k-points): 23 s on 16 vCPUs (Intel Xeon).", "Its runs, timed or not, include those on the perfect crystal, and the semilocal search for the defect's structures."]}}